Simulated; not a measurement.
{"material": "amorphous SiO₂/largely crystalline HfO₂ with an oxide layer of 75% Be and 25% Ti", "family": "dipole layers between amorphous silica and largely crystalline hafnia", "design": {"dopant": "Ti", "codopant": "Be", "share": 75}, "added_cations_1e14_per_cm2": {"Be": 5.44, "Ti": 1.81}, "method": "Learned potentials made this structure. NEP89 quenched the two films, and PET-MAD relaxed them, and then, with every mass set to 25 u, melted the middle of the stack at 5000 K, held it at 3200 K for 4.5 ps, cooled it to 1400 K in 9 ps and then to 100 K, and relaxed it. r²SCAN at 500 eV (PAW, Γ point, dipole correction) then relaxed it for up to 12 steps, towards 0.12 eV/Å. Atoms tagged 0 stayed where the potentials put them, and those tagged 2 moved as one body. The undoped stacks' and crystalline oxides' values were calculated beforehand in the DFT code, with the same PAW files. A threshold shift is the vacuum step of a blank, which is the same stack with a layer of HfO₂, less this stack's.", "check_against_measurements": "This method missed its check: for six elements, differences between mean shifts were 0.32 V off, where 0.25 was allowed and predicting no change gives 0.44. That supports a large change's direction, and not its size. The other quantities are unchecked. No measured shift was compared for Be. Measured with Ti alone, in other stacks: about +0.25 V for 1 nm of its oxide (Maeng et al., Applied Physics Letters 96, 082905, 2010).", "limits": "There is no silicon channel, gate metal or fixed charge, and the layer was put at the interface by hand. The potentials have no explicit long-range electrostatics. PET-MAD's energies favour large dipoles more than r²SCAN's do, so it probably exaggerates differences between layers. The slab's free faces can set its gap. The melt's height is fixed by an assumed volume for each oxide, which the added thickness mostly repeats.", "note": "This is one small glass. Its step scatters from glass to glass by 0.6 to 1.2 V, depending on the layer, so only the mean of many is a prediction. A state's shares are as the DFT code divides it among the atoms, and another division would give other shares.", "zero_of_the_shifts": "The blank only adds HfO₂ to HfO₂, which should shift nothing, yet its vacuum step lies 0.26 ± 0.05 V from that of the stack with no layer, for an unknown cause. So the zero of these shifts is unsure by about that much, and those from the blank were mostly more negative than the measured ones.", "threshold_shift_of_all_cells_V": {"mean": 0.125, "standard_error": 0.074, "cells": 128, "mean_from_the_stack_with_no_layer": 0.389}, "r2SCAN": {"vacuum_step_hafnia_less_silica_eV": -1.462, "slab_gap_eV": 3.884, "highest_filled_state_shares": {"O": 0.94, "Si": 0.02, "Hf": 0.01, "Ti": 0.01, "Be": 0.02}, "lowest_empty_state_shares": {"O": 0.2, "Si": 0.01, "Hf": 0.03, "Ti": 0.76, "Be": 0.01}, "threshold_shift_V": -0.146, "largest_force_left_eV_per_angstrom": 0.051, "dopants": {"Be": {"effective_coordination_number": 3.19, "oxygen_bond_angstrom": 1.574, "share_of_its_oxygens_on_Si": 0.33, "share_of_its_oxygens_on_Hf": 0.53}, "Ti": {"effective_coordination_number": 3.77, "oxygen_bond_angstrom": 1.836, "share_of_its_oxygens_on_Si": 0.62, "share_of_its_oxygens_on_Hf": 0.25}}, "Si_O_Si_bridges": 43, "oxygens_on_one_Si": 10, "O_O_bonds": 0}, "structure_from_the_learned_potentials": {"cell_angstrom": [10.5, 10.5, 28.0], "elements": "O O O Si O Si O Si O O O Si Si O Si O Si O O Si O O O Si Si O O O Si Si O Si O Si O Si O Si O Si O O Si O Si O O O O Si O O O O O O O O O O Si O Si O Si O O O O O Si O Hf Hf O Hf O O O O O O Hf O Hf Hf O Hf O Hf O O O O O Hf Hf Hf O O Hf O Hf O O O O Hf Hf O O O Hf O O O Hf O O Hf O O O Hf O O O O O O Hf O Hf O O O Hf O O Hf O O Hf O Ti O O O Be Ti O O Be O Be O O Be Be O Be O", "tags": "111010011010001111101001000000111001010101100100101101010011110010001110222112122122121111221112111212121121212122121122212221212111212212121221111111111111111111", "positions_angstrom": [[2.539, 5.828, 10.159], [2.774, 1.024, 11.826], [4.68, 0.452, 10.042], [3.048, 6.274, 8.654], [5.228, 5.511, 9.905], [3.704, 4.766, 6.188], [3.866, 1.414, 7.699], [3.466, 10.4, 10.933], [7.052, 3.712, 14.99], [5.513, 8.206, 5.574], [4.091, 5.198, 12.344], [8.765, 9.824, 6.506], [5.03, 0.634, 8.516], [2.208, 0.648, 5.75], [10.361, 8.645, 11.515], [4.146, 9.315, 11.872], [5.566, 7.001, 9.251], [6.754, 9.425, 12.626], [8.954, 1.808, 9.873], [8.962, 6.721, 6.698], [2.488, 7.143, 12.665], [8.94, 5.704, 7.977], [10.147, 10.12, 5.662], [1.636, 6.318, 11.418], [7.987, 1.631, 8.493], [7.657, 6.452, 5.727], [0.04, 3.918, 9.134], [5.44, 9.821, 7.624], [5.764, 9.775, 6.017], [8.961, 4.293, 8.774], [2.394, 9.736, 9.952], [5.598, 8.614, 11.899], [0.965, 1.386, 9.138], [3.611, 1.467, 6.098], [2.461, 5.691, 5.585], [3.969, 6.497, 13.261], [8.666, 0.412, 7.696], [7.419, 4.424, 11.577], [1.766, 6.825, 7.832], [1.024, 10.277, 9.298], [6.324, 6.992, 7.771], [8.115, 4.532, 10.116], [2.318, 2.565, 11.782], [6.371, 1.542, 8.566], [6.106, 6.777, 6.166], [7.258, 5.914, 12.189], [8.414, 3.063, 7.844], [5.112, 5.533, 5.762], [10.371, 9.817, 10.372], [1.471, 6.856, 6.223], [6.073, 8.012, 10.427], [0.537, 9.022, 13.015], [4.819, 0.511, 5.422], [8.925, 8.042, 11.83], [8.879, 8.308, 7.102], [3.413, 3.341, 10.824], [3.632, 4.993, 7.809], [3.628, 3.132, 5.776], [0.734, 7.485, 10.816], [9.717, 3.095, 14.475], [8.104, 2.846, 14.069], [5.256, 7.422, 12.964], [1.202, 9.896, 6.168], [1.726, 8.403, 5.689], [4.632, 4.437, 11.036], [1.096, 9.805, 7.773], [4.09, 7.516, 8.852], [7.354, 10.024, 5.69], [5.987, 3.648, 11.4], [0.723, 2.635, 11.321], [10.495, 2.439, 9.882], [10.402, 6.494, 5.956], [4.436, 9.331, 22.144], [9.693, 9.326, 22.156], [5.583, 0.578, 22.578], [3.316, 9.358, 18.437], [2.13, 4.074, 18.853], [0.656, 2.326, 20.76], [2.241, 2.333, 16.806], [5.908, 5.83, 20.759], [5.579, 4.08, 22.573], [7.252, 7.541, 18.683], [4.432, 5.827, 22.144], [8.439, 2.326, 20.573], [5.983, 0.584, 17.298], [1.774, 0.578, 21.042], [7.437, 2.1, 17.008], [0.796, 7.547, 17.234], [2.077, 0.672, 18.894], [8.688, 5.957, 18.492], [0.659, 9.327, 20.761], [8.434, 5.829, 20.573], [1.78, 9.393, 17.104], [10.38, 5.602, 17.519], [4.734, 4.013, 18.637], [1.769, 7.576, 21.038], [6.337, 3.95, 16.9], [3.543, 2.341, 18.42], [9.861, 7.647, 18.917], [3.143, 0.582, 22.517], [0.882, 0.774, 16.982], [0.336, 7.572, 22.571], [3.726, 5.789, 18.483], [5.578, 7.578, 22.575], [9.807, 0.36, 18.251], [7.301, 0.48, 18.955], [8.397, 0.578, 22.535], [5.929, 7.72, 17.016], [4.433, 2.327, 22.146], [4.757, 9.401, 16.804], [3.182, 5.824, 20.555], [0.293, 0.267, 15.232], [1.77, 4.076, 21.039], [3.188, 9.338, 20.556], [5.266, 5.798, 16.986], [5.914, 9.33, 20.765], [8.668, 2.122, 18.499], [7.637, 4.052, 18.811], [3.139, 4.079, 22.512], [9.691, 2.323, 22.156], [0.654, 5.825, 20.756], [9.493, 8.381, 16.617], [8.393, 7.578, 22.529], [7.024, 4.078, 21.055], [0.336, 4.074, 22.574], [8.685, 9.361, 14.244], [3.186, 2.325, 20.555], [4.599, 0.571, 18.743], [3.14, 7.58, 22.507], [10.261, 2.732, 17.487], [8.672, 9.209, 18.4], [9.003, 6.283, 14.177], [9.688, 5.824, 22.155], [1.367, 7.429, 15.169], [8.393, 4.077, 22.529], [8.443, 9.335, 20.574], [1.153, 4.105, 17.038], [0.34, 0.575, 22.576], [2.053, 7.615, 18.925], [7.028, 0.579, 21.059], [4.965, 2.281, 16.817], [5.913, 2.328, 20.765], [7.023, 7.579, 21.056], [0.774, 5.242, 12.23], [7.95, 7.305, 13.195], [2.123, 3.058, 13.301], [4.565, 7.648, 18.607], [7.156, 7.502, 15.25], [1.437, 7.932, 13.753], [0.584, 4.005, 13.635], [7.682, 1.303, 13.927], [3.734, 6.241, 14.778], [7.645, 10.344, 13.542], [8.274, 3.503, 12.56], [10.185, 9.822, 14.242], [7.314, 9.5, 16.803], [7.83, 5.524, 16.744], [8.265, 8.765, 15.644], [2.326, 6.14, 15.377], [1.316, 4.781, 15.089], [8.076, 6.216, 15.413], [2.383, 5.929, 16.983]]}, "structure_after_r2SCAN": {"cell_angstrom": [10.5, 10.5, 28.0], "elements": "O O O Si O Si O Si O O O Si Si O Si O Si O O Si O O O Si Si O O O Si Si O Si O Si O Si O Si O Si O O Si O Si O O O O Si O O O O O O O O O O Si O Si O Si O O O O O Si O Hf Hf O Hf O O O O O O Hf O Hf Hf O Hf O Hf O O O O O Hf Hf Hf O O Hf O Hf O O O O Hf Hf O O O Hf O O O Hf O O Hf O O O Hf O O O O O O Hf O Hf O O O Hf O O Hf O O Hf O Ti O O O Be Ti O O Be O Be O O Be Be O Be O", "tags": "111010011010001111101001000000111001010101100100101101010011110010001110222112122122121111221112111212121121212122121122212221212111212212121221111111111111111111", "positions_angstrom": [[2.618, 5.73, 10.131], [2.816, 0.97, 11.809], [4.736, 0.442, 10.048], [3.048, 6.274, 8.654], [5.301, 5.47, 9.842], [3.704, 4.766, 6.188], [3.866, 1.414, 7.699], [3.545, 10.351, 10.939], [7.303, 3.59, 14.904], [5.513, 8.206, 5.574], [4.237, 5.102, 12.244], [8.765, 9.824, 6.506], [5.03, 0.634, 8.516], [2.208, 0.648, 5.75], [10.51, 8.568, 11.476], [4.283, 9.298, 11.876], [5.578, 6.984, 9.233], [6.933, 9.364, 12.582], [8.984, 1.797, 9.861], [8.962, 6.721, 6.698], [2.684, 7.059, 12.594], [8.94, 5.704, 7.977], [10.147, 10.12, 5.662], [1.766, 6.273, 11.384], [7.987, 1.631, 8.493], [7.657, 6.452, 5.727], [0.04, 3.918, 9.134], [5.44, 9.821, 7.624], [5.764, 9.775, 6.017], [8.961, 4.293, 8.774], [2.476, 9.721, 9.924], [5.744, 8.589, 11.873], [1.004, 1.377, 9.135], [3.611, 1.467, 6.098], [2.461, 5.691, 5.585], [4.171, 6.391, 13.163], [8.666, 0.412, 7.696], [7.484, 4.293, 11.559], [1.766, 6.825, 7.832], [1.09, 10.27, 9.298], [6.324, 6.992, 7.771], [8.146, 4.544, 10.115], [2.404, 2.521, 11.701], [6.371, 1.542, 8.566], [6.106, 6.777, 6.166], [7.343, 5.752, 12.254], [8.414, 3.063, 7.844], [5.112, 5.533, 5.762], [10.46, 9.783, 10.386], [1.471, 6.856, 6.223], [6.145, 7.986, 10.385], [0.748, 8.9, 12.955], [4.819, 0.511, 5.422], [9.091, 7.905, 11.775], [8.879, 8.308, 7.102], [3.495, 3.26, 10.711], [3.632, 4.993, 7.809], [3.628, 3.132, 5.776], [0.912, 7.457, 10.746], [9.917, 2.973, 14.348], [8.312, 2.7, 13.975], [5.413, 7.365, 12.889], [1.202, 9.896, 6.168], [1.726, 8.403, 5.689], [4.724, 4.344, 10.924], [1.096, 9.805, 7.773], [4.09, 7.516, 8.852], [7.354, 10.024, 5.69], [6.064, 3.534, 11.303], [0.795, 2.622, 11.292], [10.525, 2.433, 9.867], [10.402, 6.494, 5.956], [4.989, 9.132, 22.029], [10.246, 9.127, 22.042], [6.136, 0.379, 22.463], [3.809, 9.168, 18.32], [2.643, 3.883, 18.736], [1.21, 2.127, 20.645], [2.718, 2.146, 16.681], [6.462, 5.631, 20.644], [6.132, 3.882, 22.459], [7.738, 7.365, 18.609], [4.985, 5.629, 22.029], [8.992, 2.128, 20.458], [6.46, 0.403, 17.179], [2.327, 0.379, 20.927], [7.903, 1.944, 16.894], [1.244, 7.35, 17.157], [2.589, 0.484, 18.774], [9.162, 5.78, 18.385], [1.213, 9.129, 20.646], [8.987, 5.631, 20.458], [2.236, 9.191, 17.019], [10.857, 5.372, 17.506], [5.222, 3.838, 18.502], [2.322, 7.378, 20.923], [6.753, 3.782, 16.843], [4.03, 2.147, 18.295], [10.362, 7.487, 18.809], [3.696, 0.384, 22.402], [1.36, 0.58, 16.877], [0.889, 7.374, 22.457], [4.172, 5.619, 18.351], [6.132, 7.38, 22.46], [10.289, 0.163, 18.124], [7.804, 0.295, 18.831], [8.95, 0.38, 22.42], [6.388, 7.529, 16.957], [4.986, 2.129, 22.031], [5.215, 9.203, 16.706], [3.735, 5.626, 20.44], [0.661, 0.092, 15.165], [2.323, 3.877, 20.924], [3.741, 9.14, 20.442], [5.677, 5.639, 16.855], [6.467, 9.132, 20.65], [9.147, 1.936, 18.369], [8.129, 3.867, 18.714], [3.692, 3.88, 22.398], [10.244, 2.125, 22.041], [1.207, 5.626, 20.641], [9.868, 8.098, 16.502], [8.947, 7.38, 22.415], [7.577, 3.88, 20.94], [0.889, 3.876, 22.459], [8.968, 9.263, 14.175], [3.739, 2.127, 20.441], [5.102, 0.377, 18.633], [3.693, 7.381, 22.392], [10.748, 2.527, 17.372], [9.147, 9.025, 18.288], [9.333, 6.05, 14.031], [10.241, 5.625, 22.04], [1.684, 7.284, 15.087], [8.946, 3.878, 22.414], [8.996, 9.137, 20.459], [1.624, 3.904, 16.938], [0.893, 0.376, 22.462], [2.576, 7.396, 18.811], [7.581, 0.38, 20.944], [5.426, 2.083, 16.715], [6.466, 2.13, 20.651], [7.576, 7.38, 20.941], [0.882, 5.227, 12.192], [8.193, 7.098, 13.153], [2.291, 3.064, 13.206], [5.061, 7.462, 18.524], [7.538, 7.319, 15.12], [1.686, 7.831, 13.687], [0.745, 3.979, 13.58], [7.892, 1.158, 13.896], [4.011, 6.074, 14.673], [7.876, 10.203, 13.496], [8.378, 3.323, 12.452], [10.466, 9.71, 14.174], [7.759, 9.304, 16.708], [8.254, 5.376, 16.655], [8.655, 8.58, 15.55], [2.621, 5.978, 15.271], [1.563, 4.67, 15.034], [8.472, 6.042, 15.313], [2.797, 5.756, 16.868]]}, "run_times": ["melt and quench of 2 cells with the learned potential PET-MAD, 64 runs (162 atoms): 3,351 to 7,059 s each on 4 vCPUs (AMD EPYC).", "r²SCAN relaxation, 128 runs (162 atoms): 124 to 1,234 s each on 16 vCPUs (AMD EPYC, Intel Xeon).", "HSE06 single point, 4 runs (162 atoms): 381 to 1,154 s each on 16 vCPUs (AMD EPYC, Intel Xeon)."]}